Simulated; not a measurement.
{"formula": "CaMgP2O7", "space_group": "P-1", "property": "band gap", "method": {"name": "HSE06, without phonons or spin–orbit coupling, but for the values that name the coupling", "program": "dft"}, "values": {"band_gap_eV": 7.22, "gap_type": "direct", "valence_top_at": "Γ", "conduction_bottom_at": "Γ", "least_direct_gap_eV": 7.22, "band_gap_with_spin_orbit_eV": 7.22}, "structure": {"cell": {"a": 6.437, "b": 6.531, "c": 6.622, "alpha": 66.14, "beta": 87.03, "gamma": 82.52}, "sites": [["Ca", "2i", 0.14, 0.2313, 0.3203], ["Mg", "2i", 0.3512, 0.4017, 0.7251], ["P", "2i", 0.142, 0.7307, 0.2493], ["P", "2i", 0.3709, 0.8615, 0.8276], ["O", "2i", 0.029, 0.3949, 0.7828], ["O", "2i", 0.066, 0.8838, 0.3631], ["O", "2i", 0.2195, 0.8947, 0.0169], ["O", "2i", 0.2716, 0.7066, 0.7534], ["O", "2i", 0.3283, 0.5542, 0.3646], ["O", "2i", 0.3743, 0.1023, 0.6575], ["O", "2i", 0.4158, 0.244, 0.063]], "relaxed_in": "r²SCAN", "starting_structure": "a guess, made by putting other elements into another crystal's structure, and relaxing or resizing it with learned potentials"}, "ground_state": {"method": "r²SCAN", "program": "dft", "energy_above_hull_meV_per_atom": 0, "band_gap_eV": 6.1, "magnetic_order": "none"}, "notes_on_the_results": {"notes": ["Spin–orbit coupling doesn't change the gap in r²SCAN on this structure, and so is taken not to change HSE06's."], "on_the_method": {"known_error": "In our tests on 19 crystals other than halides to which it gave over 6 eV, HSE06 missed the measured gap, mostly an edge of absorption, by 0.65 eV on average, and was usually too narrow."}}, "run_times": {"this_property": ["HSE06 single point with band energies (22 atoms, 3×3×3 k-mesh, bands at 7 k-points): 25 s on 16 vCPUs (AMD EPYC).", "r²SCAN+SOC single point with band energies (22 atoms, 48 k-points, with a search for the band edges over many further k-points): 29 s on 16 vCPUs (AMD EPYC).", "Together these used 14 vCPU-minutes.", "Of these, the runs added for a study of the band edges with spin–orbit coupling (methods run: r²SCAN+SOC) used 7.7 vCPU-minutes.", "A calculation may also rest on runs that weren't added for it."]}}